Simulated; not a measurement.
{"formula": "Pt2Si", "space_group": "P-62m", "property": "phonon-limited electrical resistivity", "method": {"name": "An attempt at harmonic phonons and their coupling to the electrons by linear response in PBEsol, with spin–orbit coupling", "program": "dft", "known_error": "In our tests on 16 heavy metals it gave 0.6 to 1.3 times the measured resistivities, and typically 0.85 times."}, "notes": ["The second relaxation has no spin–orbit coupling.", "It's in PBEsol since the DFT code's linear response in r²SCAN doesn't take spin–orbit coupling.", "The remaining notes are on the crystal's structure and ground state.", "A real form can lie above another if it is made at high pressure or temperature. DFT can also misrank two forms, as r²SCAN puts rutile above anatase, and hcp Co above bcc."], "structure": {"cell": {"a": 6.473, "c": 3.612}, "sites": [["Pt", "3f", 0.3814, 0, 0], ["Pt", "3g", 0.7238, 0, 0.5], ["Si", "1a", 0, 0, 0], ["Si", "2d", "1/3", "2/3", 0.5]], "relaxed_in": "r²SCAN", "starting_structure": "a calculated one from the Materials Project"}, "values": {"resistivity_300K_microohm_cm": null}, "ground_state": {"method": "r²SCAN", "program": "dft", "energy_above_hull_meV_per_atom": 122, "magnetic_order": "none"}, "notes_on_the_results": {"notes": ["No value is given. In PBEsol it has an imaginary harmonic phonon, of 2.5i meV at q = (0.5, 0, 0) in the reciprocal axes of the cell that is given. The crystal may distort, or be held by its atoms' own motion, or the functional may be wrong. A mode this small can also come from too few k-points. In that phonon, Pt has 88% of the atoms' mean square displacement and Si 12%. That displacement is 100% in the plane of a and b. Of the mean square motion between Pt and its nearest neighbours (Si), 37% is along the bonds and the rest across them. The run stops at the first phonon past about 2.5i meV, so any that it hadn't reached may be more strongly imaginary. For the linear response, the crystal was first relaxed again in PBEsol, where its volume is 1.4% smaller.", "The remaining notes are on the crystal's structure and ground state.", "The crystal lies 122 meV per atom above another structure of this formula, a measured one (COD 1539010) in space group I4/mmm."]}, "run_times": {"this_property": ["PBEsol single point, 2 runs (9 atoms): 4 s (112 k-points) and 12 s (896 k-points) on 4 vCPUs (AMD EPYC).", "PBEsol relaxation (9 atoms, 360 k-points, 5 steps): 12 s on 4 vCPUs (AMD EPYC).", "PBEsol+SOC DFPT electron–phonon coupling with its ground state, Boltzmann resistivity and Eliashberg equations, stopped early after an imaginary phonon (9 atoms, 432 k-points, 16-point q-mesh): 8.7 min on 60 vCPUs (AMD EPYC).", "Together these used 8.7 vCPU-hours."]}}